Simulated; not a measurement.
{"material": "amorphous B₄₆N₄₆H₈ at 2.975 g/cm³", "nominal_atomic_percent": {"B": 46.0, "H": 8.0, "N": 46.0}, "how_its_cells_were_made": "Learned potentials (NEPs) cooled 6 melts of about 106 atoms (starting temperature 4000 K) at 140 to 560 K/ps, at the stated density. Of several coolings of each, the amorphous one of lowest energy was annealed by the learned potential PET-MAD. The amorphous ones were 3 from NEP89. VASP, in r²SCAN+rVV10 without spin, then relaxed each glass's atoms at 0 K. Springs hindered gas molecules from forming while it was hot. The density is an input. So fast a quench leaves far more dangling bonds than a real film has, and the composition may really crystallise or unmix.", "cell": "Number 1 of 3. One cell's values scatter about the glass's.", "atoms_in_the_cell": {"B": 48, "H": 8, "N": 48}, "structure": {"method": "A learned potential's quench, last relaxed in r²SCAN+rVV10 by our DFT code.", "cubic_cell_side_angstrom": 8.748, "positions_angstrom": {"B": [[2.78, 3.11, 7.28], [7.54, 7.17, 7.18], [6.55, 8.09, 2.64], [5.09, 3.97, 7.38], [6.81, 2.02, 5.99], [1.37, 0.35, 4.33], [0.77, 6.2, 8.17], [7.77, 6.98, 0.87], [4.86, 5.86, 5.66], [7.78, 8.63, 4.94], [5.31, 6.37, 1.31], [3.87, 0.31, 0.58], [1.55, 1.28, 8.33], [6.22, 6.32, 7.71], [4.79, 7.03, 3.66], [5.98, 1.42, 4.21], [3.51, 1.18, 5.48], [2.08, 3.15, 0.9], [1.55, 3.44, 3.13], [3.89, 4.64, 0.24], [0.29, 4.54, 8.27], [3.27, 3.86, 5.27], [3.02, 6.76, 0.51], [0.6, 6.77, 5.72], [2.77, 8.21, 2.72], [5.66, 8.31, 6.05], [7.08, 6.72, 4.61], [1.81, 5.52, 4.08], [7.14, 1.0, 1.77], [8.38, 2.15, 4.06], [7.23, 2.62, 7.98], [3.74, 7.91, 7.15], [0.68, 4.09, 5.39], [6.61, 4.59, 0.53], [5.3, 2.48, 0.72], [2.56, 5.63, 6.56], [7.34, 4.16, 4.72], [0.48, 8.56, 8.4], [2.98, 7.55, 4.96], [7.54, 2.85, 1.78], [7.31, 5.05, 6.96], [1.2, 5.38, 1.63], [7.61, 5.29, 2.68], [0.25, 1.18, 6.43], [0.94, 1.18, 2.05], [4.57, 1.2, 2.73], [0.25, 7.31, 3.18], [4.94, 1.39, 7.42]], "H": [[5.25, 4.02, 4.75], [0.89, 3.93, 7.4], [3.08, 3.97, 1.05], [0.22, 3.58, 1.34], [5.28, 3.25, 2.65], [3.77, 3.0, 2.08], [4.22, 2.57, 4.16], [6.44, 8.41, 0.53]], "N": [[5.55, 7.03, 2.51], [6.86, 2.11, 0.72], [6.04, 0.79, 2.84], [0.16, 0.93, 4.92], [5.21, 3.9, 0.15], [3.43, 7.96, 8.5], [1.87, 2.41, 2.2], [1.9, 4.85, 2.86], [3.36, 4.48, 7.53], [2.11, 4.75, 5.34], [6.48, 6.1, 0.46], [7.94, 1.93, 6.92], [5.59, 7.03, 4.95], [2.51, 0.16, 5.09], [1.35, 6.39, 6.83], [6.97, 2.68, 4.57], [8.01, 7.33, 5.8], [7.53, 4.12, 8.16], [8.15, 4.51, 5.85], [1.74, 6.32, 0.62], [1.0, 6.64, 4.34], [4.42, 4.58, 4.82], [6.17, 7.75, 7.34], [4.06, 5.89, 0.94], [3.03, 2.57, 5.96], [4.44, 1.59, 4.25], [2.33, 2.41, 8.41], [4.71, 2.6, 2.11], [1.29, 8.6, 2.93], [0.89, 4.11, 0.82], [5.73, 2.56, 6.96], [0.86, 0.71, 0.68], [3.62, 0.33, 1.97], [1.13, 0.44, 7.24], [8.26, 1.78, 2.54], [7.14, 8.32, 1.28], [7.15, 4.17, 1.9], [7.63, 7.83, 3.66], [7.13, 5.36, 3.98], [5.71, 5.21, 6.79], [4.69, 1.33, 0.02], [8.56, 6.27, 2.06], [3.58, 6.73, 6.14], [6.51, 0.59, 5.36], [8.48, 7.33, 8.35], [3.4, 7.23, 3.63], [4.38, 0.36, 6.5], [0.64, 3.21, 4.24]]}}, "density": {"method": "It's an input.", "g_per_cm3": 2.98}, "pressure": {"method": "The static pressure at that density, in r²SCAN+rVV10 by our DFT code.", "known_error": "It was within 1.5 GPa of VASP's in 19 films. It depends on the quench, and isn't a prediction of a deposited film's stress.", "caution": "Some of these results are doubtful; see the notes after them.", "gpa": 17.0, "notes_on_the_results": {"caution": ["At this density the quenched network is strongly compressed, so the values below aren't those of a film that is free of stress."]}}, "thermal_conductivity": {"method": "Calculated by the harmonic theory of Allen and Feldman, in r²SCAN+rVV10 without spin, by our plane-wave PAW DFT code. That relaxed the cell's atoms again at its volume, to 0.003 eV/Å, and found its force constants by perturbation theory, at 500 eV and the k-point (¼, ¼, ¼). They were interpolated to 4×4×4 wavevectors, with the long-ranged forces of the Born charges. A mode's diffusivity sums its couplings to the others by the heat flux, and we gave that sum's delta function a Gaussian's standard deviation of 2.6 meV, which is four spacings of the lower half of the modes. The modes have Bose–Einstein statistics, and the structure is frozen at every temperature. Anharmonicity, the long free paths of sound waves, any electrons' heat and a film's interfaces are left out.", "known_error": "It failed its check, and can read far too low. For 17 films of silicon nitride, silicon and carbon at room temperature, it gave a median 0.7 of the measured value, and 0.4 to 1.0 for eight in ten. It told them apart no better than one constant does. Hydrogenated silicon came out at a third of the measured value, and a bulk diamond-like carbon at under a tenth. Three carbon films read 0.8 to 1.5 at room temperature, and 0.4 to 0.9 at 100 K.", "cautions": ["Some of these results are doubtful; see the notes after them."], "at_300_k_w_per_m_k": 1.91, "along_x_y_and_z_at_300_k_w_per_m_k": [1.69, 1.84, 2.18], "by_temperature_w_per_m_k": {"100 K": 0.442, "150 K": 0.828, "200 K": 1.23, "250 K": 1.59, "300 K": 1.91, "400 K": 2.39, "500 K": 2.72, "600 K": 2.94}, "notes_on_the_results": {"cautions": ["In this cell, halving or doubling the Gaussian changes the value at 100 K by 32%."]}}, "dielectric_response": {"method": "Perturbation theory in r²SCAN+rVV10 by our DFT code, on a shifted 2×2×2 mesh, with the ions' part from the harmonic modes at Γ. One soft mode can dominate that part in a cell.", "known_error": "These weren't checked against measurements, and defect levels in a quenched cell's gap can inflate them. In 16 cells the electronic constant was a median 7% above that of a method in VASP, and the static one 11%.", "electronic_dielectric_constant": 4.74, "static_dielectric_constant": 8.47, "mean_born_charges_e": {"B": 2.07, "H": 0.13, "N": -2.09}}, "notes_on_the_results": {"remarks": ["3 of the 6 melts ended with crystallites or stacked layers, and are left out."]}, "run_times": ["r²SCAN+rVV10 relaxation, perturbation theory with a field and Allen–Feldman sums in our DFT code (104 atoms): 276 s on 16 vCPUs (AMD EPYC)."]}